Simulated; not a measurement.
{"about": "The threshold displacement energy is the least kinetic energy that one atom of a crystal has to be given for a defect to be left behind. It decides which ions and electrons damage the crystal in plasma etching, ion implantation and electron microscopy, and it depends strongly on the direction of the kick.", "case": "W, bonded to 6 S, in WS2 (2H structure), kicked in one direction (about 3° off [−1 0 1 0], 38° from pointing at a bonded neighbour)", "series": ["Displacing W, bonded to 6 S, in WS2 (2H structure), as the kick's direction (indexed in hexagonal axes) changes", "Displacing an atom A, bonded to 6 X, in crystals AX2 of the 2H structure, with the kick's direction fixed (about 3° off [−1 0 1 0], 38° from pointing at a bonded neighbour), as the crystal changes"], "method": "Born–Oppenheimer molecular dynamics in r²SCAN, in VASP (plane waves to 300 eV, the PAW files W_sv, S, the Γ point alone, no spin, and Gaussian smearing of 0.1 eV), in a cell of 150 atoms at the lattice constants of r²SCAN+rVV10. One atom of the relaxed crystal is given the kick, and our own velocity Verlet integrator moves the atoms on VASP's forces. Friction on the half of the atoms that lie farthest from the kick stands in for the rest of the crystal. A trajectory ends once every atom is back on a site of its own element, though not necessarily its first one, or once the damage has stopped changing. What is left is then relaxed, and counts as damage if an atom is still out of place and the cell lies over 0.5 eV above the perfect one. The kick is raised in strides of 20%, or more while no atom gets far, and the first stride that leaves damage is halved. Where an atom first went over 1.8 bonds and came back, at under two thirds of the threshold, the kicks 9.5% on either side are tried too. In this direction the damage was watched three times as long as in others, since that of one kick had healed, or seemed to change, after the usual time. This is the bulk crystal, in which the next layer stops an atom that would leave a monolayer.", "limits": "The nuclei are classical and start at rest, with no thermal or zero-point motion, which would blur the threshold. The electrons stay in their lowest state without spin, so excited states and doping play no part. The cell as a whole is neutral, though a vacancy and an interstitial in it can take opposite charges. Damage counts as lasting if it's still there at the end, however small the barrier to its healing, so much of it may not survive at room temperature. A stronger kick doesn't always leave more damage, and a narrow window of damage can be missed between the kicks that were tried, or below them.", "tests_of_the_method": "The cell's size, the friction and the rules for ending a trajectory were tested without DFT, on 180 thresholds in eight classical models of Si, diamond, SiC, GaN, CdTe, quartz and MgO, against longer runs in cells of about 4,000 atoms with no friction, and with the damage relaxed in both. Of the thresholds for any damage, 60% were the same and 86% within 20%, but 8% differed by over a factor of 1.5, and those for a vacancy and an interstitial did about as well. In the same models a search in steps of 9.5% found a lower window of damage in a tenth of the cases, a median 30% lower. The PAW files' errors at short range are from two free atoms' energy in r²SCAN, in VASP at 400 eV, less that with all electrons, in PySCF. Of 24 relaxed vacancy–interstitial pairs that were drawn at random (in Al2O3, AlN, GaAs, Ge, MgO, Si3N4, SiC, SiGe, SiO2), and run for 0.5 ps at about 250 K, 24 lasted. ", "lab_check": "In crystals of this sort these thresholds haven't been checked against measurements. In oxides, the same method's least thresholds for O came out 60% and 72% under two measured ones.", "crystal_in_r²SCAN": {"name": "WS2 (2H structure)", "axes_in_which_directions_are_indexed_Å": {"a": [3.173, 0.0, 0.0], "b": [-1.587, 2.748, 0.0], "c": [0.0, 0.0, 12.453]}, "volume_per_atom_Å³": 18.1, "masses_Da": {"W": 183.84, "S": 32.06}, "shortest_distance_between_the_supercell's_images_Å": 15.0, "the_struck_atom's_bonds_Å": {"S": [2.41, 2.41, 2.41, 2.41, 2.41, 2.41]}, "note": "The cell, and so its axes and volume, are r²SCAN+rVV10's.", "the_struck_atom's_Bader_charge": 1.36, "mean_Bader_charges": {"W": 1.37, "S": -0.68}}, "direction": {"name": "about 3° off [−1 0 1 0], 38° from pointing at a bonded neighbour", "unit_vector": [-0.847, -0.53, -0.039], "atoms_near_its_line": [{"element": "S", "ahead_Å": 1.77, "aside_Å": 1.63}, {"element": "S", "ahead_Å": 1.89, "aside_Å": 1.49}, {"element": "W", "ahead_Å": 2.69, "aside_Å": 1.69}, {"element": "W", "ahead_Å": 2.8, "aside_Å": 1.49}, {"element": "S", "ahead_Å": 4.57, "aside_Å": 2.25}, {"element": "S", "ahead_Å": 4.58, "aside_Å": 2.23}, {"element": "S", "ahead_Å": 4.69, "aside_Å": 1.98}]}, "threshold_displacement_energy_in_r²SCAN": {"for_any_lasting_damage": {"eV": 31.1, "between_eV": [29.7, 32.6]}, "for_a_vacancy_and_an_interstitial": {"eV": 41.0, "between_eV": [39.1, 42.8]}, "about": "Each is the middle of the two kicks that it lies between. The second needs an empty site: one that is left over when as many sites as possible are each given an atom of their own, within 0.8 of their shortest bond, or 0.65 for an atom of another element that has a nearer site. The second is usually sought up to three times the first, or 153 eV. The first also counts switched bonds and swapped atoms, if they cost over 0.5 eV. Either counts damage among any of the crystal's elements, and not only the struck one."}, "kicks_tried_in_r²SCAN": [{"kick_eV": 6.91, "outcome": "no damage: the crystal healed", "farthest_move_of_the_struck_atom_Å": 0.83, "most_kinetic_energy_of_another_atom_eV": 0.9, "fs": 58, "steps": 14, "drift_in_energy_as_percent_of_the_kick": 0.6}, {"kick_eV": 11.9, "outcome": "no damage: the crystal healed", "farthest_move_of_the_struck_atom_Å": 1.15, "most_kinetic_energy_of_another_atom_eV": 1.5, "fs": 190, "steps": 42, "drift_in_energy_as_percent_of_the_kick": 0.7}, {"kick_eV": 17.2, "outcome": "no damage: the crystal healed", "farthest_move_of_the_struck_atom_Å": 1.39, "most_kinetic_energy_of_another_atom_eV": 2.3, "fs": 191, "steps": 48, "drift_in_energy_as_percent_of_the_kick": 0.4}, {"kick_eV": 24.8, "outcome": "no damage: the crystal healed", "farthest_move_of_the_struck_atom_Å": 1.66, "most_kinetic_energy_of_another_atom_eV": 3.4, "fs": 197, "steps": 58, "drift_in_energy_as_percent_of_the_kick": 0.3}, {"kick_eV": 29.7, "outcome": "no damage: the crystal healed", "farthest_move_of_the_struck_atom_Å": 2.4, "most_kinetic_energy_of_another_atom_eV": 4.0, "fs": 418, "steps": 125, "drift_in_energy_as_percent_of_the_kick": 0.2}, {"kick_eV": 32.6, "outcome": "damage with no empty site (atoms between sites or sharing one: 1 S and 1 W)", "farthest_move_of_the_struck_atom_Å": 4.02, "most_kinetic_energy_of_another_atom_eV": 4.4, "stored_energy_eV": 10.15, "fs": 2508, "steps": 533, "drift_in_energy_as_percent_of_the_kick": -6.4}, {"kick_eV": 35.7, "outcome": "damage with no empty site (atoms between sites or sharing one: 1 S and 1 W)", "farthest_move_of_the_struck_atom_Å": 4.07, "most_kinetic_energy_of_another_atom_eV": 5.1, "stored_energy_eV": 10.08, "fs": 2243, "steps": 481, "drift_in_energy_as_percent_of_the_kick": -4.4}, {"kick_eV": 39.1, "outcome": "no damage: the crystal healed, after 2 W atoms had changed places", "farthest_move_of_the_struck_atom_Å": 4.01, "most_kinetic_energy_of_another_atom_eV": 6.0, "fs": 859, "steps": 218, "drift_in_energy_as_percent_of_the_kick": -1.3}, {"kick_eV": 42.8, "outcome": "damage (empty sites: 1 W; atoms between sites or sharing one: 1 W)", "farthest_move_of_the_struck_atom_Å": 4.3, "most_kinetic_energy_of_another_atom_eV": 6.8, "stored_energy_eV": 10.33, "fs": 4039, "steps": 840, "drift_in_energy_as_percent_of_the_kick": -6.6}], "course_of_the_weakest_damaging_kick_in_r²SCAN": {"kick_eV": 32.6, "columns": ["fs", "the struck atom's distance from its site, Å", "its kinetic energy, eV", "the cell's potential energy, eV"], "rows": [[8.88, 0.51, 28.69, 3.71], [13.05, 0.73, 24.49, 6.98], [20.08, 1.06, 17.29, 10.0], [29.52, 1.41, 9.43, 14.42], [41.28, 1.7, 3.41, 19.94], [66.12, 1.99, 0.73, 23.06], [97.92, 2.26, 0.83, 25.83], [139.74, 2.64, 1.18, 23.6], [208.82, 2.96, 0.37, 23.91], [312.97, 3.09, 0.3, 21.25], [472.44, 3.18, 1.16, 19.68], [706.75, 3.7, 0.25, 19.1], [1060.04, 3.39, 0.14, 17.62], [1584.78, 3.89, 0.1, 14.82], [2375.71, 3.32, 0.03, 12.6]], "highest_potential_energy": {"eV": 27.09, "as_percent_of_the_kick": 83, "fs": 173.3, "the_struck_atom's_distance_from_its_site_Å": 2.77}, "most_kinetic_energy_of_another_atom": {"element": "W", "eV": 4.42, "fs": 57.1}, "closest_approaches_Å": {"S–S": 1.87, "S–W": 1.76, "W–W": 2.03}, "error_of_the_PAW_files_for_two_free_atoms_that_close_as_percent_of_the_kick": {"S–S": -0.3, "S–W": -0.2, "W–W": 0.7}}, "what_it_leaves_in_r²SCAN": {"kick_eV": 32.6, "the_struck_atom_ends": "between sites, 3.3 Å from its start", "empty_sites": [], "atoms_out_of_place": 2, "those_atoms": [{"atom": "the struck W (number 0)", "moved_Å": 3.28, "nearest_site": "S", "from_that_site_Å": 1.02, "neighbours_Å": [["S", 2.2], ["S", 2.48], ["S", 2.49], ["W", 2.57], ["S", 2.65], ["W", 2.99], ["S", 3.15], ["S", 3.34]]}, {"atom": "another S (number 64)", "moved_Å": 1.27, "nearest_site": "W", "from_that_site_Å": 1.26, "neighbours_Å": [["W", 2.2], ["S", 2.35], ["W", 2.63], ["W", 3.07], ["W", 3.19]]}], "atoms_that_took_a_like_atom's_site": 0, "stored_energy_eV": 10.15, "stored_as_percent_of_the_kick": 31}, "what_the_weakest_kick_that_empties_a_site_leaves_in_r²SCAN": {"kick_eV": 42.8, "the_struck_atom_ends": "between sites, 4.2 Å from its start", "empty_sites": [{"element": "W", "from_the_struck_atom's_site_Å": 0.0}], "atoms_out_of_place": 1, "those_atoms": [{"atom": "the struck W (number 0)", "moved_Å": 4.16, "nearest_site": "S", "from_that_site_Å": 1.75, "from_the_nearest_empty_site_or_its_periodic_image_Å": 4.16, "neighbours_Å": [["S", 2.29], ["S", 2.36], ["S", 2.36], ["S", 2.54], ["S", 2.55], ["W", 3.01], ["W", 3.01], ["S", 3.03]]}], "atoms_that_took_a_like_atom's_site": 0, "stored_energy_eV": 10.33, "stored_as_percent_of_the_kick": 24}, "energies_by_method": {"about": "Single points in VASP, without spin, on the r²SCAN structures from the kick of 32.6 eV, each less the perfect cell's energy in the same method. They show how far the methods agree on the energies behind the threshold, and aren't thresholds themselves.", "potential_energy_of_its_highest_frame": {"r²SCAN": {"eV": 27.09}, "PBEsol": {"eV": 25.41, "percent_over_r²SCAN": -6.2}, "RPBE": {"eV": 25.96, "percent_over_r²SCAN": -4.2}, "HSE06": {"eV": 28.2, "percent_over_r²SCAN": 4.1}, "with_other_settings": {"r²SCAN on four k-points": {"eV": 27.13, "percent_over_r²SCAN": 0.2}}, "the_methods_agree_on_its_sign": true}, "energy_stored_in_the_relaxed_damage": {"r²SCAN": {"eV": 10.14}, "PBEsol": {"eV": 9.72, "percent_over_r²SCAN": -4.2}, "RPBE": {"eV": 9.81, "percent_over_r²SCAN": -3.3}, "HSE06": {"eV": 10.89, "percent_over_r²SCAN": 7.4}, "with_other_settings": {"r²SCAN on four k-points": {"eV": 10.16, "percent_over_r²SCAN": 0.1}}, "the_methods_agree_on_its_sign": true}, "spin": "In r²SCAN, from parallel moments on the atoms around the damage, spin lowers its energy by 0.09 eV (1%), with a net moment of 0.0 μB."}, "projectiles_from_r²SCAN's_threshold_for_any_damage": {"about": "The least energy with which each could hand a free atom of this element 31.1 eV, in one head-on collision. These aren't a real ion's thresholds: it loses energy on its way in and pushes on several atoms at once, but in a compound can hand on more by way of another element's atom.", "ions_eV": {"H": 1430.0, "He": 373.0, "B": 148.0, "F": 91.6, "Ar": 53.0, "As": 37.8, "Xe": 32.0}, "electron_keV": 1200.0}, "doubts": ["Some of these results are doubtful; see the notes after them."], "structures": {"about": "Lengths are in Å, positions are Cartesian, and atoms are counted from 0.", "primitive_cell": {"symbols": ["W", "W", "S", "S", "S", "S"], "cell": [[3.1731, 0.0, 0.0], [-1.5865, 2.748, 0.0], [0.0, 0.0, 12.4532]], "positions": [[0.0, 1.832, 3.1133], [1.5865, 0.916, 9.3399], [0.0, 1.832, 7.7764], [1.5865, 0.916, 4.6768], [1.5865, 0.916, 1.5498], [0.0, 1.832, 10.9034]]}, "struck_atom_of_the_primitive_cell": 0, "supercell_in_primitive_vectors": [[3, 2, -1], [2, 3, 1], [5, 0, 0]], "struck_atom_of_the_supercell": {"number": 0, "starts_at": [0.0, 1.832, 3.114]}, "supercell_after_the_kick_of_32.6_eV": {"symbols": ["W", "W", "S", "S", "S", "S", "W", "W", "S", "S", "S", "S", "W", "W", "S", "S", "S", "S", "W", "W", "S", "S", "S", "S", "W", "W", "S", "S", "S", "S", "W", "W", "S", "S", "S", "S", "W", "W", "S", "S", "S", "S", "W", "W", "S", "S", "S", "S", "W", "W", "S", "S", "S", "S", "W", "W", "S", "S", "S", "S", "W", "W", "S", "S", "S", "S", "W", "W", "S", "S", "S", "S", "W", "W", "S", "S", "S", "S", "W", "W", "S", "S", "S", "S", "W", "W", "S", "S", "S", "S", "W", "W", "S", "S", "S", "S", "W", "W", "S", "S", "S", "S", "W", "W", "S", "S", "S", "S", "W", "W", "S", "S", "S", "S", "W", "W", "S", "S", "S", "S", "W", "W", "S", "S", "S", "S", "W", "W", "S", "S", "S", "S", "W", "W", "S", "S", "S", "S", "W", "W", "S", "S", "S", "S", "W", "W", "S", "S", "S", "S"], "cell": [[6.3462, 5.4959, -12.4532], [1.5865, 8.2439, 12.4532], [15.8654, 0.0, 0.0]], "positions": [[-1.76, 0.09, 0.97], [1.59, 0.92, 9.34], [0.01, 1.85, 7.78], [1.6, 0.87, 4.6], [1.78, 0.82, 1.47], [0.0, 1.83, 10.91], [3.2, 1.77, 3.06], [4.76, 0.92, 9.34], [3.18, 1.84, 7.78], [4.77, 0.89, 4.66], [4.82, 0.88, 1.54], [3.18, 1.83, 10.9], [1.5, 4.59, 3.06], [3.17, 3.67, 9.35], [1.58, 4.6, 7.8], [3.1, 3.62, 4.6], [3.13, 3.63, 1.53], [1.59, 4.57, 10.93], [6.35, 1.82, 3.11], [7.94, 0.92, 9.34], [6.35, 1.83, 7.78], [7.93, 0.91, 4.67], [7.92, 0.89, 1.55], [6.35, 1.84, 10.9], [4.72, 4.57, 3.09], [6.35, 3.67, 9.34], [4.75, 4.58, 7.79], [6.31, 3.66, 4.66], [6.32, 3.65, 1.54], [4.77, 4.58, 10.91], [3.14, 7.31, 3.09], [4.76, 6.41, 9.35], [3.17, 7.32, 7.8], [4.72, 6.39, 4.65], [4.73, 6.4, 1.53], [3.2, 7.34, 10.92], [9.5, 1.82, 3.1], [11.11, 0.92, 9.34], [9.52, 1.84, 7.78], [11.08, 0.92, 4.66], [11.09, 0.84, 1.52], [9.52, 1.84, 10.9], [7.9, 4.57, 3.1], [9.52, 3.67, 9.34], [7.93, 4.58, 7.78], [9.5, 3.65, 4.65], [9.49, 3.65, 1.53], [7.93, 4.58, 10.9], [6.31, 7.33, 3.09], [7.93, 6.41, 9.34], [6.35, 7.33, 7.78], [7.9, 6.41, 4.65], [7.9, 6.41, 1.54], [6.35, 7.33, 10.9], [4.73, 10.04, 3.12], [6.35, 9.16, 9.34], [4.76, 10.07, 7.78], [6.32, 9.15, 4.67], [6.31, 9.17, 1.53], [4.77, 10.09, 10.9], [12.69, 1.71, 3.05], [14.29, 0.92, 9.34], [12.7, 1.85, 7.78], [14.16, 0.8, 4.77], [15.14, 1.67, 2.1], [12.7, 1.83, 10.9], [11.07, 4.55, 3.08], [12.7, 3.67, 9.35], [11.11, 4.59, 7.79], [12.7, 3.6, 4.59], [12.65, 3.61, 1.52], [11.1, 4.58, 10.91], [9.48, 7.33, 3.09], [11.11, 6.41, 9.35], [9.53, 7.33, 7.78], [11.07, 6.39, 4.65], [11.07, 6.4, 1.53], [9.51, 7.33, 10.91], [7.86, 10.11, 3.11], [9.52, 9.16, 9.35], [7.94, 10.08, 7.78], [9.47, 9.16, 4.65], [9.46, 9.19, 1.55], [7.94, 10.08, 10.9], [6.19, 12.79, 3.32], [7.94, 11.91, 9.34], [6.35, 12.83, 7.77], [7.97, 11.94, 4.7], [7.86, 12.13, 1.6], [6.35, 12.83, 10.89], [14.24, 4.59, 3.05], [15.87, 3.67, 9.36], [14.29, 4.6, 7.81], [15.83, 3.6, 4.51], [15.83, 3.8, 1.4], [14.28, 4.57, 10.93], [12.66, 7.31, 3.09], [14.27, 6.42, 9.39], [12.71, 7.33, 7.81], [14.25, 6.38, 4.64], [14.23, 6.43, 1.51], [12.68, 7.33, 10.93], [11.09, 10.05, 3.1], [12.7, 9.16, 9.37], [11.12, 10.07, 7.79], [12.67, 9.13, 4.67], [12.67, 9.14, 1.54], [11.1, 10.08, 10.91], [9.62, 12.83, 3.14], [11.11, 11.91, 9.35], [9.53, 12.83, 7.78], [11.15, 11.85, 4.68], [11.14, 11.86, 1.54], [9.52, 12.83, 10.9], [15.83, 7.32, 3.09], [17.47, 6.42, 9.38], [15.87, 7.33, 7.84], [17.41, 6.39, 4.64], [17.42, 6.43, 1.51], [15.88, 7.37, 10.96], [14.25, 10.05, 3.11], [15.88, 9.18, 9.36], [14.29, 10.08, 7.81], [15.83, 9.12, 4.67], [15.83, 9.15, 1.54], [14.29, 10.07, 10.94], [12.71, 12.79, 3.11], [14.29, 11.91, 9.37], [12.7, 12.82, 7.79], [14.27, 11.88, 4.68], [14.27, 11.88, 1.55], [12.69, 12.83, 10.91], [17.41, 10.05, 3.12], [19.05, 9.16, 9.35], [17.46, 10.08, 7.79], [19.0, 9.12, 4.67], [19.01, 9.15, 1.55], [17.47, 10.09, 10.92], [15.84, 12.8, 3.12], [17.46, 11.92, 9.35], [15.86, 12.82, 7.79], [17.38, 11.87, 4.7], [17.4, 11.88, 1.56], [15.87, 12.84, 10.91], [18.94, 12.81, 3.16], [20.63, 11.91, 9.33], [19.04, 12.83, 7.78], [20.47, 11.8, 4.75], [20.52, 11.94, 1.58], [19.05, 12.83, 10.9]]}}, "notes_on_the_results": {"doubts": ["At 32.6 eV the total energy drifted by -2.1 eV, or 6% of the kick.", "At 42.8 eV the total energy drifted by -2.8 eV, or 7% of the kick.", "At 32.6 eV a site of W is filled only by an atom of S that is 0.52 bonds from it, and could also be called empty, so the threshold for a vacancy may rest on our rule for an empty site.", "At 35.7 eV a site of W is filled only by an atom of S that is 0.52 bonds from it, and could also be called empty, so the threshold for a vacancy may rest on our rule for an empty site."]}, "run_times": ["r²SCAN+rVV10 relaxation of the crystal's own cell in VASP (6 atoms): 355 s on 16 vCPUs (AMD EPYC).", "r²SCAN relaxation in VASP (150 atoms): 372 s on 32 vCPUs (AMD EPYC).", "a leg of a r²SCAN trajectory in VASP, 17 runs (150 atoms): 393 to 7,284 s each on 32 vCPUs (AMD EPYC, Intel Xeon).", "r²SCAN relaxation after a trajectory, in VASP, 3 runs (150 atoms): 474 to 718 s each on 32 vCPUs (AMD EPYC, Intel Xeon).", "single points in VASP (r²SCAN, PBEsol, RPBE), 3 runs (150 atoms): 158 to 433 s each on 32 vCPUs (AMD EPYC, Intel Xeon).", "single point in VASP (r²SCAN), 4 runs (150 atoms): 171 to 1,152 s each on 32 vCPUs (AMD EPYC).", "single points in VASP (r²SCAN, HSE06), 3 runs (150 atoms): 1,626 to 3,219 s each on 32 vCPUs (AMD EPYC).", "r²SCAN single point in VASP, with Bader's charges by critic2 (150 atoms): 208 s on 32 vCPUs (Intel Xeon)."]}